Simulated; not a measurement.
{"formula": "BaSr4Au2O8", "space_group": "I4/mmm", "property": "point defect", "of": {"defect": "La on Ba's site"}, "method": {"name": "r²SCAN supercell at one k-point, searched from several starting structures in PBEsol, relaxed in VASP, given its energies by single points in our DFT code, corrected for its size, and set against HSE06's band edges", "program": "VASP 6.6.1 for the supercells' structures, with our DFT code for their energies, our DFT code for the band edges and the permittivity, and pydefect 0.10.1 for the correction", "known_error": "Twenty donors' levels were 0.15 eV from measured ones on average, but the seven deeper than 0.1 eV were 0.4 off and the worst 1.4; formation energies were 0.5 eV off for Schottky and Frenkel pairs, nearly all in halides, and a like calculation of neutral oxygen vacancies was 0.8 eV off. All those tests but the oxygen vacancies' had VASP's energies for the supercells, and not our DFT code's. The cells weren't relaxed again in our DFT code, which would usually change the energies only slightly."}, "notes": ["Charges from +1 to −1 were calculated, in a supercell of 60 atoms whose images lie 10.7 Å apart. There, at one mean-value k-point, away from Γ, VASP relaxed ten defect structures with PBEsol, and then, with r²SCAN, the best at each charge that the defect held. A relaxation stops, often at its first step in the second functional, once it is predicted to gain under 4 meV more in the first or 8 meV in the second, and that gain is counted. One that runs out of steps may have up to 50 meV left. The size correction (after Kumagai and Oba) uses a static permittivity of 12.4 to 13.4 by axis.", "The remaining notes are on the crystal's structure and ground state.", "In our tests on compounds of Rh, Ir, Pd, Pt or Au with oxygen or a halogen, the gap in r²SCAN was typically 30 to 50% narrower than HSE06's, which may itself be too wide."], "caution": "Some of these results are doubtful; see the notes after them.", "structure": {"cell": {"a": 8.434, "c": 6.584}, "sites": [["Ba", "2a", 0, 0, 0], ["Sr", "8h", 0.2784, 0.2784, 0], ["Au", "4d", 0, 0.5, 0.25], ["O", "16n", 0, 0.2603, 0.2432]], "relaxed_in": "r²SCAN", "starting_structure": "a calculated one, made by putting other elements into a structure from the Materials Project or the Crystallography Open Database and relaxing it with the learned potential PET-OMat"}, "values": {"host_band_gap_eV": 3.02, "stable_charges": [1, 0], "further_charges_may_be_stable": true, "transition_levels": [{"charges": "+1/0", "above_valence_band_eV": null, "below_conduction_band_eV": null}], "formation_energy_with_fermi_level_at_valence_band_top_eV": {"+1": -0.79, "0": null, "-1": 4.58}, "formation_energy_with_fermi_level_in_mid_gap_eV": 0.72, "growth_for_these_energies": {"favours_the_defect": "most", "chemical_potentials_from_elements_at_0_K_eV": {"La": -7.56, "Ba": -4.66}, "in_equilibrium_with": ["elemental Au", "O₂ gas at 1000 K and 1 bar", "solid La₂O₃ from the Materials Project", "solid SrO from the Materials Project"]}, "unpaired_electrons": {"+1": 0, "0": 1}}, "ground_state": {"method": "r²SCAN", "program": "our DFT code", "energy_above_hull_meV_per_atom": 0, "magnetic_order": "none"}, "notes_on_the_results": {"notes": ["Aligned by the mean electrostatic potential, HSE06's valence-band top lies 0.87 eV below r²SCAN's, and its conduction-band bottom 0.40 eV above r²SCAN's, whose gap is 1.74 eV with the supercell's settings. These values leave out spin–orbit coupling, which narrows the ground state's gap by 0.04 eV. Unless it is said below, a deep level stays put while those edges move, so its depth changes by that edge's shift.", "The formation energies and levels are from single points in our DFT code with r²SCAN, at the same k-point, on the structures that VASP relaxed: the perfect cell's and the defect's at charges of +1, 0 and −1, and also as the trapped electron distorts it. The elements' energies are our DFT code's too, as the chemical potentials are. The structures, the spins, the orbitals that decide which states count and the relaxation that follows a capture are VASP's. So are r²SCAN's own gap and band edges above.", "It isn't known whether the defect can turn negative.", "At a charge of +1, it has 8 O at 2.57 to 2.62 Å, where Ba had 8 O at 2.72 Å. At a charge of 0 the defect has the localised electron. 41% of its orbital is on one Au, with 49% in all on four O nearby. The Au's 4 bonds to O, of 2.02 to 2.07 Å, lengthen by between 0.07 and 0.26 Å.", "At a charge of −1 it or the atoms near it can rearrange, but the best such structure that was found misses being stable by 0.04 eV where it comes nearest: it has 8 O at 2.17 to 2.89 Å, where Ba had 8 O at 2.72 Å.", "The following capture's numbers are only for information, and aren't settled, since the energy of one of its two charges isn't. At a charge of 0 the defect can capture a hole from the valence-band top, which frees 2.31 eV. The atoms then move, by 2.1 amu^½ Å in mass-weighted distance, and give 1.10 eV to phonons, so the emission peaks at 1.22 eV. Of that relaxation, 0.28 eV is the correction for the cell's size, mostly for the ions' polarisation beyond it. The motion and its forces are only those within the cell. By the forces that set off that motion, the phonons' mean energy is 51 meV, and so the Huang–Rhys factor is 22. That makes the band 0.56 eV wide at half its height in the cold, and 0.64 eV at 300 K. The two states' parabolas cross 0.34 eV up, which is the classical barrier to capture without light. Any error in HSE06's gap passes into these energies.", "Where La has a partly filled d or f shell, its levels are less sure, since r²SCAN misplaces such a shell. At a charge of −1 the extra electrons spread widely from each of the search's usual starting structures that settled in PBEsol, whose conduction band lies too low. So three distorted starting structures were relaxed again at a k-point where that band lies 0.30 eV higher. The lowest structure that kept those electrons localised was relaxed in r²SCAN at the usual k-point, and kept them there too.", "At a charge of 0 the electron is loosely trapped. In our tests such ones came out up to 1.1 eV deeper than in HSE06, so that charge's energy and levels aren't settled.", "These numbers aren't settled, and are only for information. With the Fermi level at the valence-band top, the formation energy came out at 1.53 eV at a charge of 0. A localised carrier's energy is from an orbital of the distorted cell without it, and moves with its band edge from r²SCAN to HSE06. Counted from the valence-band top, the runs put the level (+1/0) at 2.31 eV.", "O₂ is taken as no richer than at 1000 K and 1 bar, and all else is at 0 K. With the Fermi level less than 0.79 eV above the valence-band top its energy is below zero, so it would form until it had pushed the Fermi level back.", "Only the nearest neighbours are listed, so longer bonds may be left out. HSE06 often makes so wide a gap too narrow, by a few tenths of an eV or, in the widest, by over 2 eV, so levels may lie further from one edge or both than is given, and one just inside the true gap may be missed. The edges' error also passes into the formation energies of charged states, and of those with a shallow or localised carrier."]}, "run_times": {"this_property": ["Our DFT code, r²SCAN single point (15 atoms, 45 k-points): 9 s on 4 vCPUs (Intel Xeon).", "Our DFT code, HSE06 single point with band energies (15 atoms, 45 k-points, bands at 1 k-point): 44 s on 16 vCPUs (AMD EPYC).", "Our DFT code, r²SCAN single point with band energies (15 atoms, 5×5×5 k-mesh, bands at 4 k-points): 12 s on 4 vCPUs (Intel Xeon).", "Our DFT code, r²SCAN DFPT Γ-point phonons, permittivity and Born charges with their ground state (15 atoms, 4×4×4 k-mesh, further k-points of its own for the field's response): 43 s on 16 vCPUs (AMD EPYC).", "pydefect, finite-size charge corrections, 15 runs: 2 to 3 s each on 4 vCPUs (AMD EPYC), summing to 38 s.", "Our DFT code, r²SCAN single point, 5 runs (60 atoms, 1 k-point): from 42 s (charged cell) to 2.5 min (spin-polarised) on 4 vCPUs (Intel Xeon), summing to 7.0 min.", "Our DFT code, r²SCAN single point with band energies (15 atoms, 5×5×5 k-mesh, bands at 14 k-points): 32 s on 4 vCPUs (Intel Xeon).", "Its runs, timed or not, include those on the perfect crystal, and any on an element, but not those behind its hull of competing phases."]}}